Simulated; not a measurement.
{"formula": "BaIn2O4", "space_group": "P2_1/c", "property": "point defect", "of": {"defect": "K on Ba's site", "site": ["Ba", "4e", 0.0799, 0.2438, 0.4384]}, "method": {"name": "DD-RSH-CAM supercell at one k-point, with the atoms relaxed from where r²SCAN left them after a search in PBEsol, and corrected for its size, with r²SCAN's changes of energy in a larger supercell of 224 atoms", "program": "VASP 6.6.1, with our DFT code for the band gap and the permittivities, and pydefect 0.10.1 for the correction", "known_error": "Four deep acceptors' levels were 0.4 to 1.2 eV deeper than measured; those tests had no larger supercell and no relaxation in the hybrid."}, "notes": ["This K has no valence electron left to give once the defect's charge is −1, so at +1 the further holes are on the host's atoms. Only the nearest neighbours are listed, so longer bonds may be left out. An element's sites are numbered in the order in which the structure lists them.", "The remaining notes are on the crystal's structure and ground state.", "The gap of an oxide of Zn, Cd, In or tetravalent Sn in r²SCAN is often half the real one."], "caution": "Some of these results are doubtful; see the notes after them.", "structure": {"cell": {"a": 10.424, "b": 5.847, "c": 14.478, "beta": 110.06}, "sites": [["Ba", "4e", 0.0799, 0.2438, 0.4384], ["Ba", "4e", 0.2461, 0.7436, 0.3092], ["In", "4e", 0.0821, 0.2433, 0.1864], ["In", "4e", 0.2729, 0.7496, 0.5701], ["In", "4e", 0.3784, 0.2457, 0.6929], ["In", "4e", 0.4445, 0.2462, 0.4462], ["O", "4e", 0.0089, 0.0175, 0.2677], ["O", "4e", 0.0914, 0.6948, 0.4463], ["O", "4e", 0.1881, 0.0419, 0.6149], ["O", "4e", 0.2155, 0.5069, 0.6543], ["O", "4e", 0.2833, 0.2025, 0.8168], ["O", "4e", 0.367, 0.5755, 0.9803], ["O", "4e", 0.419, 0.0523, 0.065], ["O", "4e", 0.4614, 0.5958, 0.1917]], "relaxed_in": "r²SCAN", "starting_structure": "a calculated one from the Materials Project"}, "values": {"host_band_gap_eV": 3.91, "stable_charges": [1, 0, -1], "transition_levels": [{"charges": "+1/0", "above_valence_band_eV": 1.29, "below_conduction_band_eV": 2.63}, {"charges": "0/-1", "above_valence_band_eV": 1.61, "below_conduction_band_eV": 2.3}], "capture_of_a_carrier": {"charge_before": 0, "captures": "electron", "zero_phonon_line_eV": 2.3, "relaxation_energy_eV": 1.39, "mean_phonon_energy_meV": 39, "huang_rhys_factor": 35.5, "classical_barrier_to_nonradiative_capture_eV": 0.15, "emission_peak_if_radiative_eV": 0.92, "emission_width_at_300_K_eV": 0.69}}, "ground_state": {"method": "r²SCAN", "program": "our DFT code", "energy_above_hull_meV_per_atom": 20, "magnetic_order": "none"}, "notes_on_the_results": {"notes": ["Charges from +3 to −1 were calculated, in a supercell of 112 atoms whose images lie 11.7 Å apart. There, at one mean-value k-point, away from Γ, VASP relaxed 65 defect structures with PBEsol, and then, with r²SCAN, the best at each charge that the defect held. A relaxation stops, often at its first step in the second functional, once it is predicted to gain under 4 meV more in the first or 8 meV in the second, and that gain is counted. One that runs out of steps may have up to 50 meV left. The size correction (after Kumagai and Oba) uses a static permittivity of 16 to 33 by axis. Each of two sites of Ba had its own search through the charges. The numbers here are for the site Ba1, on which the defect costs least in r²SCAN, to within 0.05 eV, at a charge of 0.", "VASP then relaxed the perfect cell and three of the defect's structures in DD-RSH-CAM, on the same lattice. The perfect cell's atoms moved by up to 0.10 Å, which gained 0.21 eV, and the defect's structures were given the same moves beforehand. The valence-band top is the perfect cell's highest level, moved by r²SCAN's step from its k-point to the true top. The gap of 3.91 eV is DD-RSH-CAM's by our DFT code on r²SCAN's structure, plus the 0.16 eV by which relaxing widened it at the cell's k-point. DD-RSH-CAM's share of exact exchange falls from 100% at short range to 23% at long range, which is the inverse of the crystal's electronic permittivity, and is half way between at 0.3 Å.", "With r²SCAN, VASP also relaxed the states that are stable or nearly so in a larger supercell, of 224 atoms whose images lie 14.7 Å apart, and corrected them likewise. That changed their energies by +0.09 eV at +1, +0.04 eV at 0 and +0.01 eV at −1. DD-RSH-CAM wasn't run in that cell, and its energies at those charges are given the same changes.", "As the Fermi level rises through the gap, the defect's charge goes from +1 to 0, then −1. (+1/0) lies 1.29 eV above the valence-band top and 2.63 eV below the conduction-band bottom. (0/−1) lies 1.61 eV above the valence-band top and 2.30 eV below the conduction-band bottom.", "Counting from the valence-band top, the study from r²SCAN's energies, in HSE06's gap of 2.7 eV, has (+1/0) unsettled at 0.08 eV; (0/−1) at 0.72 eV. That puts (0/−1) 1.99 eV below HSE06's conduction-band bottom. That study's energy at a charge of 0 isn't plain r²SCAN's, whose self-interaction tends to spread a carrier. The trapped hole's energy is taken from its orbital, as calculated in the same structure without that carrier.", "At a charge of −1, it has 9 O at 2.76 to 3.30 Å, where Ba had 9 O at 2.64 to 3.24 Å. At a charge of 0, with one unpaired electron and 90% of the atoms' spin on one O, it has 8 O at 2.74 to 3.24 Å, where Ba had 8 O at 2.64 to 3.24 Å. At a charge of +1, it has 9 O at 2.61 to 3.32 Å, where Ba had 8 O at 2.64 to 3.24 Å, and lies 0.3 Å off the site, and one O atom has moved 1.7 Å off its site, and two O have formed a bond of 1.46 Å.", "The defect's own relaxation in DD-RSH-CAM gained 0.24 eV at +1, 0.06 eV at 0 and 0.02 eV at −1. With self-interaction taken out, the study in r²SCAN traps a hole 0.72 eV from the valence-band top, at a charge of 0. Methods can differ by half an eV or more on such a carrier, even on one structure.", "At a charge of 0 the defect can capture an electron from the conduction-band bottom, which frees 2.30 eV. The atoms then move, by 4.5 amu^½ Å in mass-weighted distance, and give 1.39 eV to phonons, so the emission peaks at 0.92 eV. Of that relaxation, 0.31 eV is the correction for the cell's size, mostly for the ions' polarisation beyond it. The motion and its forces are only those within the cell. By the forces that set off that motion, the phonons' mean energy is 39 meV, and so the Huang–Rhys factor is 36. That makes the band 0.55 eV wide at half its height in the cold, and 0.69 eV at 300 K. The two states' parabolas cross 0.15 eV up, which is the classical barrier to capture without light. Any error in DD-RSH-CAM's gap passes into these energies. Stiff modes rule the phonons' mean energy, so the Huang–Rhys factor is a lower bound. This hybrid's light wasn't checked against measurement.", "The levels on the other site are only for information, and are from r²SCAN's energies in the first supercell, counted from HSE06's valence-band top. On Ba2 it costs 0.05 eV more in mid-gap, and has (0/−1) at 0.72 eV, though that isn't settled. On Ba2 the levels aren't settled, since at a charge of +2 a run didn't finish or didn't settle. So a lower state on another site may have been missed.", "In the study in r²SCAN, the last hole at a charge of +1 is bound hardly more deeply, if at all, than one that traps itself in the perfect crystal, which gains 0.39 eV with its self-interaction avoided. So it may belong or pass to the host, and that charge may not be stable. In our tests on nine oxides of Zn, Cd or main-group metals, DD-RSH-CAM's gap was always wider than the measured one, by 0.7 eV on average. So this gap may be too wide, and levels may lie nearer one edge or both than is given.", "The remaining notes are on the crystal's structure and ground state.", "The crystal lies 20 meV per atom above another structure of this formula, one from OQMD in space group P2_1/m."]}, "run_times": {"this_property": ["Our DFT code, r²SCAN DFPT permittivity and Born charges with their ground state (56 atoms, 18 k-points, further k-points of its own for the field's response): 5.7 min on 16 vCPUs (AMD EPYC).", "Our DFT code, RPA@r²SCAN dielectric matrix at one q-point with its ground state (56 atoms, 2 k-points, 3,458 empty bands, 100 eV screening cutoff): 11 min on 16 vCPUs (Intel Xeon).", "Our DFT code, DD-RSH-CAM single point (56 atoms, 12 k-points): 4.3 min on 32 vCPUs (AMD EPYC).", "Our DFT code, DD-RSH-CAM's screened stand-in single point with band energies (56 atoms, 12 k-points, bands at 7 k-points): 6.8 min on 32 vCPUs (AMD EPYC).", "Our DFT code, r²SCAN single point (56 atoms, 12 k-points): 59 s on 4 vCPUs (Intel Xeon Platinum 8124M).", "Our DFT code, HSE06 single point with band energies (56 atoms, 12 k-points, bands at 7 k-points): 13 min on 32 vCPUs (Intel Xeon).", "Our DFT code, r²SCAN single point with band energies (56 atoms, 30 k-points, bands at 4 k-points): 38 s on 4 vCPUs (Intel Xeon 6975P-C).", "Our DFT code, r²SCAN DFPT Γ-point phonons, permittivity and Born charges with their ground state (56 atoms, 18 k-points, further k-points of its own for the field's response): 10 min on 16 vCPUs (AMD EPYC).", "pydefect, finite-size charge corrections, 95 runs: 2 to 7 s each on 4 vCPUs, summing to 4.5 min.", "Its runs, timed or not, include those on the perfect crystal, and the semilocal search for the defect's structures."]}}